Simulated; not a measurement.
{"formula": "Mo2O2(PO4)(P2O7)", "space_group": "P-1", "property": "Bader charges", "method": {"name": "r²SCAN+U (U = 2.7 eV on Mo), with Bader's analysis of the density", "program": "our DFT code", "known_error": "In our tests on over 100 crystals, our DFT code's and VASP's mean charges of an element differed by 0.01 e in the median, and by about 0.3 e at most, in perchlorates, where our DFT code's match a calculation with all the electrons."}, "notes": ["Sites are numbered by element in the order of the structure's list, and are given only where an element's atoms differ by 0.05 e or more.", "A Bader charge is not an oxidation state: in a salt it's usually smaller, and in an alloy it also counts how the atoms share the space.", "Our own script averages the atoms' charges, and gives any maximum of the density on a bond between two like atoms of a non-metal or metalloid to those atoms.", "The remaining notes are on the crystal's structure and ground state.", "The gap in r²SCAN+U may be too narrow, but a U on Mo or W can also open a gap in a crystal that is really a metal.", "r²SCAN+U can choose the wrong magnetic order, or give one to a crystal that really has none.", "A U can give moments to a compound with one d electron that really has none, as it does the metal SrVO₃, and VO₂, whose ions really pair."], "caution": "The crystal's structure or ground state is in some doubt; see the notes after the results.", "structure": {"cell": {"a": 8.903, "b": 8.862, "c": 8.999, "alpha": 106.53, "beta": 110.92, "gamma": 109.62}, "sites": [["Mo", "2i", 0.1826, 0.1651, 0.3379], ["Mo", "2i", 0.1733, 0.515, 0.8422], ["P", "2i", 0.0167, 0.7637, 0.0156], ["P", "2i", 0.4211, 0.3275, 0.7642], ["P", "2i", 0.4197, 0.5922, 0.6533], ["O", "2i", 0.0318, 0.614, 0.3426], ["O", "2i", 0.0158, 0.8953, 0.6642], ["O", "2i", 0.1021, 0.1874, 0.1066], ["O", "2i", 0.1059, 0.4101, 0.9858], ["O", "2i", 0.1367, 0.7121, 0.9429], ["O", "2i", 0.1406, 0.9134, 0.2065], ["O", "2i", 0.2664, 0.3437, 0.7967], ["O", "2i", 0.2863, 0.4379, 0.4643], ["O", "2i", 0.3064, 0.6312, 0.7425], ["O", "2i", 0.3354, 0.1779, 0.577], ["O", "2i", 0.4436, 0.6834, 0.0899], ["O", "2i", 0.4447, 0.2433, 0.3317], ["O", "2i", 0.4718, 0.484, 0.233]], "relaxed_in": "r²SCAN+U (U = 2.7 eV on Mo)", "starting_structure": "a calculated one from the Materials Project"}, "values": {"mean_charges_e": {"Mo": 2.83, "P": 3.89, "O": -1.33}, "charges_of_unlike_sites_e": {"Mo1": 2.7, "Mo2": 2.97, "O1": -0.67, "O2": -0.73, "O3": -1.47, "O4": -1.38, "O5": -1.36, "O6": -1.45, "O7": -1.41, "O8": -1.47, "O9": -1.36, "O10": -1.44, "O11": -1.5, "O12": -1.51, "O13": -1.59}, "mean_basin_volumes_Å3": {"Mo": 9.3, "P": 2.8, "O": 16.1}}, "ground_state": {"method": "r²SCAN+U", "program": "our DFT code", "energy_above_hull_meV_per_atom": 10, "magnetic_order": "ferromagnetic", "kind_of_order_is_decided_in_this_method": false}, "notes_on_the_results": {"notes": ["The basins leave out 15% of the cell, where the density is under 0.001 electrons per bohr³.", "The remaining notes are on the crystal's structure and ground state.", "The crystal lies 10 meV per atom above another structure of this formula, one from the Materials Project in space group P2_1/c.", "The magnetic order is undecided, since the lowest states are too close to rank with confidence.", "The gap depends on the order: in r²SCAN+U and on the same k-points, another state, with opposed spins and no net moment, has a gap that is 0.16 eV wider."]}, "run_times": {"this_property": ["Our DFT code, r²SCAN+U single point with Bader charges (36 atoms, 96 k-points, spin-polarised): 2.8 min on 16 vCPUs (Intel Xeon)."]}}